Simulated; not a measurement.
{"what": "The least recoil energy that knocks H off a surface, as in sputtering and in the ion step of plasma atomic layer etching", "surface": "amorphous Si₂N₂O with 1.7 NH₂, 3.4 OH and 3.4 NH per nm²", "kick": "It's given to the H atom, along the outward normal.", "series": "Other records change the material, its ending, the modifier, its coverage, the kicked atoms or the angle.", "method": "Born–Oppenheimer molecular dynamics in plane-wave PAW DFT, with r²SCAN in VASP, a cutoff of 400 eV and no dipole correction. It has Γ alone, Gaussian smearing of 0.08 eV, whose free energy it follows, and the PAW files H, N, O and Si.", "search": "The kicked atoms are given one common velocity, and the rest start still, at 0 K. Velocity Verlet moves them on VASP's forces, with no thermostat and a time step that keeps each move under about 0.1 Å. As bonds stretch, the electrons are solved again from spin-polarised starts, and a lower state is taken. A trial near the threshold then goes back to about where that state became the lower. The energy that it still gains is added to the outward motion of the kicked atoms and their ligands. A trial ends once the leading atom has turned back, or has come clear, with whatever it carries, by 2.5 Å more than the covalent radii's sum and at least 4 Å, or by 0.8 Å less once it's over the whole slab and pulled by under 0.2 eV/Å. One that does neither in 1.6 ps or 700 steps, or that nears the slab's next image, counts as not leaving. One that is clear counts as leaving if it has energy to spare. That is its kinetic energy along the normal, less the binding that remains and the numerical drift of the total energy, of which a hot molecule, or one with atoms that weren't kicked, is charged only its rise's share. The binding comes from the slab and the fragment calculated apart, each neutral and as it stands. Kicks are tried until one that takes it off and one that doesn't lie within 6%. That assumes that a stronger kick never does less, which can fail where the atom runs into others or can take them with it. Where that seemed likely, a weaker kick was tried too.", "limits": "This is one site and one direction, and counts only the first flight. What leaves is taken to be neutral, and the electrons stay in their lowest state that was found. Their total spin is free to change, which a real flight may be too quick for, and would then cost more. There are no vibrations, which would spread the threshold, and no spin–orbit coupling, which would lower it for a heavy open-shell atom. It isn't the ion energy at which sputtering begins, since an ion passes on only part of its energy, and that has to be turned outwards.", "check_against_measurements": "Three thresholds in r²SCAN were checked against electron-beam damage. A threshold's largest part is the energy to free an atom, which was checked by 24 elements' cohesive energies, without zero-point or spin–orbit terms. In r²SCAN those are a mean of 0.36 eV (6%) off, and the differences between elements 0.51 eV (25%), of which 94% have the right sign. The three thresholds meet the marks that were set beforehand, and those differences miss theirs, of 20%. Neither check has a surface of this sort, so it's unchecked.", "slab": "H₂₄N₃₈O₁₈Si₃₅, over 118 Å². The slab was cut from a glass that learned NEP potentials quenched from the melt, and that r²SCAN+rVV10 relaxed to zero stress. Its lower part is held, and the cut bonds there are capped with H. The learned PET-MAD-S 1.6 annealed both the glass and the slab's top, and r²SCAN+rVV10 then chose among several forms. This is one patch of 1.2 nm² of one glass, whose sites differ from each other and from other patches'. Its top has tetrahedra that share an edge, which may be unusually reactive. A search found a rearranged form of the unmodified surface that r²SCAN+rVV10 puts 2.60 eV a cell lower, which wasn't used. Its lattice is r²SCAN+rVV10's, from our DFT code. Its free atoms were relaxed in r²SCAN in VASP, to a largest force of 0.03 eV/Å.", "threshold_in_r²SCAN": {"eV": 5.5, "between_eV": [5.355, 5.65], "found": "as the middle of those two kicks, to within 2.7%", "the_H_leaves_just_above_it_as": "H", "ratio_to_the_frozen_removal_energy": 1.09}, "the_kicked_atoms": {"about": "In r²SCAN, before the kick. Bonds are judged by distance, up to 1.25 times the covalent radii's sum, but none is counted between a compound's cations, and only one for an H on a non-metal. Bader's charges scatter by about 0.1 e between like atoms.", "kicked_mass_Da": 1.0, "depth_of_the_H_under_the_highest_atom_Å": 0.0, "bonds_to_the_rest_Å": {"H–N": [1.01]}, "Bader_charges_e": {"the_kicked_H": 0.42, "mean_of_the_atoms_that_hold_it": {"N": -1.63}}, "the_slab's_gap_on_these_k_points_eV": 4.48}, "frozen_removal_energy": {"about": "The energy to take the kicked atoms far away with every atom frozen, theirs and the slab's, as single points on the r²SCAN structure. The slab and the free atoms are each neutral, and each the lowest that a few starting spins led to. The other methods start from r²SCAN's electronic states, and only rVV10 has long-range dispersion. Nothing relaxes, so it's more than a desorption energy.", "eV": {"r²SCAN": 5.05, "r²SCAN+rVV10": 5.07, "PBEsol": 5.35, "RPBE": 4.95, "HSE06": 5.11}, "the_methods": "agree that it costs energy", "spread_eV": 0.4, "spread_%_of_r²SCAN's": 7.8, "moments_in_r²SCAN_μB": {"free H": 1, "the slab that is left": 1.0}}, "trials_in_r²SCAN": [{"kick_eV": 5.355, "outcome": "the H turned back", "after_fs": 16, "steps_calculated": 27, "highest_rise_Å": 1.4, "gained_by_changes_of_spin_state_eV": 0.01, "drift_of_the_total_energy_%_of_the_kick": 0.6}, {"kick_eV": 5.65, "outcome": "H leaves", "after_fs": 33, "steps_calculated": 48, "highest_rise_Å": 3.07, "kinetic_energy_along_the_normal_eV": 0.22, "binding_that_remains_eV": 0.01, "spare_eV": 0.21, "gained_by_changes_of_spin_state_eV": 0.01, "drift_of_the_total_energy_%_of_the_kick": 0.1}, {"kick_eV": 7.37, "outcome": "H leaves", "after_fs": 11, "steps_calculated": 34, "highest_rise_Å": 2.68, "kinetic_energy_along_the_normal_eV": 2.06, "binding_that_remains_eV": 0.01, "spare_eV": 2.04, "gained_by_changes_of_spin_state_eV": 0.05, "drift_of_the_total_energy_%_of_the_kick": 0.2}], "the_slowest_flight_that_left": {"about": "In r²SCAN, after the kick of 5.65 eV. The rise, the kinetic energy and the pull are along the normal, for the centre of mass of the kicked atoms with any ligands that hung on them, less any that have broken away. Their moment is that within the PAW spheres, which hold only part of it.", "columns": ["fs", "rise_Å", "kinetic_energy_eV", "the_cell's_potential_energy_eV", "pull_back_eV_per_Å", "moment_μB"], "rows": [[1.74, 0.53, 3.76, 1.83, 5.3, 0.0], [4.13, 1.03, 1.24, 4.05, 4.46, 0.0], [8.95, 1.52, 0.27, 4.96, 0.58, 0.33], [16.71, 2.02, 0.22, 5.17, -0.02, 0.38], [24.72, 2.55, 0.23, 5.12, 0.0, 0.38], [31.74, 3.01, 0.22, 5.05, 0.01, 0.38]], "hardest_pull_eV_per_Å": 5.32, "at_a_rise_of_Å": 0.62, "as_H_comes_clear": {"angle_from_the_normal_deg": 43, "kinetic_energy_of_its_sideways_motion_eV": 0.2, "kinetic_energy_of_the_slab_eV": 0.19, "largest_move_of_an_atom_of_the_slab_Å": 0.29}}, "least_energy_of_a_particle_that_could_give_the_kick": {"about": "By the kinematics of one elastic head-on collision, from the r²SCAN threshold. They hold only for one direct hit from behind the atom, as by an electron that has crossed a thin foil, and aren't thresholds for a plasma's ions.", "an_ion_eV": {"He": 8.56, "Ne": 30.4, "Ar": 57.3, "Kr": 117.0, "Xe": 182.0}, "an_electron_keV": 2.52}, "tests_of_the_method": {"The frozen removal energy in r²SCAN on a shifted 2×2 mesh": {"eV": 5.05, "difference_eV": 0.0, "difference_%": 0.0}}, "structure": {"about": "In Å, with atoms counted from 0.", "cell": [[10.922, 0.0, 0.0], [0.068, 10.791, 0.0], [0.0, 0.0, 25.7]], "symbols": ["N", "O", "Si", "N", "N", "Si", "Si", "N", "Si", "N", "Si", "Si", "N", "Si", "N", "Si", "Si", "N", "N", "N", "N", "N", "O", "Si", "O", "O", "Si", "N", "N", "Si", "Si", "N", "Si", "Si", "N", "Si", "Si", "O", "O", "Si", "N", "N", "O", "N", "N", "Si", "O", "N", "N", "Si", "O", "N", "Si", "Si", "Si", "N", "Si", "N", "N", "Si", "N", "Si", "Si", "Si", "N", "N", "N", "O", "O", "N", "O", "Si", "Si", "O", "Si", "Si", "N", "O", "N", "Si", "N", "Si", "N", "Si", "N", "H", "H", "H", "H", "H", "H", "H", "H", "H", "H", "H", "H", "H", "H", "H", "H", "O", "H", "O", "H", "N", "H", "H", "O", "H", "O", "H", "N", "H", "H"], "positions": [[0.896, 10.101, 2.853], [9.733, 1.228, 3.785], [10.594, 10.637, 3.956], [7.094, 8.241, 3.956], [2.712, 3.195, 4.079], [10.137, 7.73, 4.165], [4.576, 6.609, 4.206], [9.49, 9.339, 4.226], [7.427, 6.565, 4.23], [7.232, 0.273, 4.261], [1.631, 9.395, 4.302], [1.142, 3.917, 4.402], [7.762, 3.068, 4.436], [8.35, 1.5, 4.583], [0.922, 7.84, 4.628], [7.85, 9.495, 4.861], [3.59, 1.934, 4.909], [8.939, 6.819, 5.06], [6.018, 6.035, 5.082], [0.775, 10.541, 5.269], [3.588, 7.161, 5.469], [1.164, 5.246, 5.554], [0.424, 2.97, 5.571], [1.85, 6.815, 5.665], [4.874, 2.335, 5.835], [2.588, 1.441, 6.069], [8.107, 3.356, 6.133], [8.503, 1.684, 6.304], [9.365, 4.446, 6.44], [9.002, 6.091, 6.548], [0.161, 4.258, 6.594], [7.649, 9.655, 6.616], [1.459, 0.439, 6.61], [6.163, 5.465, 6.73], [6.686, 3.827, 6.952], [3.834, 7.179, 7.191], [7.768, 0.534, 7.255], [2.45, 10.034, 7.278], [10.336, 6.604, 7.296], [5.57, 2.562, 7.292], [2.104, 7.258, 7.349], [7.524, 6.305, 7.395], [4.797, 5.891, 7.499], [0.436, 1.039, 7.892], [6.267, 1.102, 7.966], [1.81, 8.778, 8.079], [4.387, 8.371, 8.158], [0.421, 4.015, 8.327], [0.139, 9.105, 8.085], [7.959, 9.213, 8.334], [4.616, 3.348, 8.326], [8.804, 10.729, 8.536], [10.425, 7.636, 8.558], [0.838, 2.414, 8.875], [10.47, 10.611, 8.686], [8.825, 7.914, 8.976], [7.999, 6.415, 9.04], [2.456, 2.225, 9.344], [6.64, 9.344, 9.443], [5.929, 0.19, 9.463], [8.985, 5.158, 9.77], [3.986, 8.98, 9.677], [10.749, 5.07, 9.719], [3.684, 3.369, 9.62], [2.309, 8.679, 9.733], [0.366, 6.738, 9.709], [4.315, 10.69, 9.779], [10.915, 2.149, 10.277], [3.175, 4.815, 10.117], [6.878, 6.463, 10.31], [10.73, 10.475, 10.316], [3.245, 1.129, 10.442], [1.369, 7.672, 10.788], [6.615, 1.049, 10.685], [6.447, 8.11, 10.733], [7.719, 5.069, 11.004], [4.358, 2.429, 10.92], [6.733, 3.771, 10.948], [4.773, 8.213, 10.968], [0.333, 0.878, 11.248], [0.608, 4.573, 11.169], [2.248, 5.014, 11.481], [2.016, 0.676, 11.545], [6.011, 2.378, 11.41], [2.343, 6.682, 11.798], [0.708, 9.594, 2.0], [6.426, 8.573, 3.28], [3.106, 3.447, 3.18], [6.286, 0.528, 4.525], [7.761, 3.693, 3.649], [10.115, 7.177, 2.79], [3.903, 5.499, 3.486], [4.85, 7.588, 3.139], [7.608, 5.787, 2.981], [3.095, 9.39, 4.338], [0.412, 4.178, 3.15], [4.053, 0.94, 3.923], [4.242, 7.465, 11.414], [2.208, 6.923, 12.777], [2.283, 10.743, 12.231], [0.335, 3.676, 11.549], [0.475, 8.47, 11.901], [10.777, 9.108, 11.51], [7.34, 8.539, 12.037], [7.753, 7.803, 12.511], [8.303, 5.276, 12.588], [8.075, 4.568, 13.276], [9.274, 5.559, 12.686], [10.496, 0.974, 12.672], [9.538, 0.863, 12.68], [2.839, 4.15, 12.723], [3.351, 3.37, 12.435], [6.308, 2.182, 13.078], [5.913, 2.841, 13.739], [6.256, 1.241, 13.452]], "held_atoms": [0, 1, 2, 3, 4, 5, 6, 7, 8, 9, 10, 11, 12, 13, 14, 15, 16, 17, 18, 19, 20, 21, 22, 23, 24, 25, 26, 27, 28, 29, 30, 85, 86, 87, 88, 89, 90, 91, 92, 93, 94, 95, 96], "kicked_atoms": [113], "direction_of_the_kick": [0, 0, 1], "moves_of_over_0.2_Å_by_the_end_of_the_trial_at_5.65_eV": {"H 106": [-0.16, 0.18, 0.08], "H 113": [0.72, -1.86, 3.07], "H 114": [-0.17, 0.11, 0.21]}}, "run_times": ["r²SCAN relaxation in VASP (115 atoms): 562 s on 32 vCPUs (Intel Xeon).", "single point in VASP (r²SCAN), 6 runs (114 to 115 atoms): 48 to 264 s each on 32 vCPUs (AMD EPYC, Intel Xeon).", "single points of a free atom or molecule in VASP, in several spin states (r²SCAN) (1 atoms): 19 s on 16 vCPUs (Intel Xeon).", "a leg of a r²SCAN trajectory in VASP, 3 runs (115 atoms): 1,483 to 4,172 s each on 32 vCPUs (AMD EPYC).", "single points in VASP (r²SCAN, r²SCAN+rVV10, PBEsol, RPBE), 2 runs (114 to 115 atoms): 89 to 253 s each on 32 vCPUs (AMD EPYC, Intel Xeon).", "single points of a free atom or molecule in VASP, in several spin states (r²SCAN, r²SCAN+rVV10, PBEsol, RPBE) (1 atoms): 44 s on 16 vCPUs (Intel Xeon).", "r²SCAN single point in VASP, with Bader's charges by critic2 (115 atoms): 102 s on 32 vCPUs (AMD EPYC).", "single points in VASP (r²SCAN, HSE06), 2 runs (114 to 115 atoms): 320 to 457 s each on 32 vCPUs (AMD EPYC).", "single points of a free atom or molecule in VASP, in several spin states (r²SCAN, HSE06) (1 atoms): 64 s on 16 vCPUs (AMD EPYC)."]}